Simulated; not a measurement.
{"formula": "La4RuGa3", "space_group": "Pmm2", "property": "electric field gradients and quadrupole couplings", "method": {"name": "r²SCAN", "program": "dft", "known_error": "In our tests on 74 crystals, none a known magnet or with a U, 83 quadrupole couplings lay typically 10% from the measured ones, but small ones can be far off, and in four salts with nearly degenerate d orbitals Fe's Mössbauer splittings were mostly 1.6 to 3 times too large."}, "notes": ["The gradients are for atoms at rest. Vzz is the tensor's principal value of largest size. A coupling is the size of eQVzz/h, for the isotope's tabulated quadrupole moment Q (Stone, IAEA, INDC(NDS)-0833, 2021). A site's number counts its element's sites in the structure's order.", "The gradients are those of the magnetic state, whose order, uneven filling of the orbitals or slight distortion can give a site a gradient or an asymmetry that the structure's symmetry forbids. Where it makes a site's atoms differ, the largest is given. An NQR line leaves out the hyperfine field of that order, which would split it."], "caution": "Some of these results are doubtful; see the notes after them.", "values": {"sites": {"La1": {"Vzz_1e21_V_per_m2": 26.5, "asymmetry": 0.01, "isotope": "139La", "quadrupole_coupling_size_MHz": 132, "highest_NQR_line_MHz": 28.3}, "La2": {"Vzz_1e21_V_per_m2": -3.96, "asymmetry": 0.88, "isotope": "139La", "quadrupole_coupling_size_MHz": 19.7, "highest_NQR_line_MHz": 3.88}, "La3": {"Vzz_1e21_V_per_m2": -6.67, "asymmetry": 0.88, "isotope": "139La", "quadrupole_coupling_size_MHz": 33.2, "highest_NQR_line_MHz": 6.52}, "La4": {"Vzz_1e21_V_per_m2": 8.08, "asymmetry": 0.38, "isotope": "139La", "quadrupole_coupling_size_MHz": 40.3, "highest_NQR_line_MHz": 8.5}, "Ru": {"Vzz_1e21_V_per_m2": -8.18, "asymmetry": 0.74, "isotope": "101Ru", "quadrupole_coupling_size_MHz": 91.0, "highest_NQR_line_MHz": 25.1}, "Ga1": {"Vzz_1e21_V_per_m2": 0.97, "asymmetry": 0.54, "Vzz_axis": "along c", "isotope": "69Ga", "quadrupole_coupling_size_MHz": 4.02, "highest_NQR_line_MHz": 2.11}, "Ga2": {"Vzz_1e21_V_per_m2": 4.42, "asymmetry": 0.73, "Vzz_axis": "along a", "isotope": "69Ga", "quadrupole_coupling_size_MHz": 18.3, "highest_NQR_line_MHz": 9.92}, "Ga3": {"Vzz_1e21_V_per_m2": -2.48, "asymmetry": 0.77, "Vzz_axis": "along c", "isotope": "69Ga", "quadrupole_coupling_size_MHz": 10.2, "highest_NQR_line_MHz": 5.61}}}, "structure": {"cell": {"a": 4.223, "b": 4.589, "c": 10.964}, "sites": [["La", "1a", 0, 0, 0], ["La", "1b", 0, 0.5, 0.4671], ["La", "1c", 0.5, 0, 0.6932], ["La", "1d", 0.5, 0.5, 0.1913], ["Ru", "1a", 0, 0, 0.2215], ["Ga", "1b", 0, 0.5, 0.7643], ["Ga", "1c", 0.5, 0, 0.3864], ["Ga", "1d", 0.5, 0.5, 0.9026]], "relaxed_in": "r²SCAN", "starting_structure": "a calculated one from the Alexandria database"}, "ground_state": {"method": "r²SCAN", "program": "dft", "energy_above_hull_meV_per_atom": 53, "magnetic_order": "ferromagnetic", "kind_of_order_is_decided_in_this_method": false}, "notes_on_the_results": {"notes": ["By Löwdin's projections, Ga1's p orbital along the axis of Vzz holds 0.80 electrons, and the two across it 0.77 each on average; Ga2's p orbital along the axis of Vzz holds 0.71 electrons, and the two across it 0.82 each on average; Ga3's p orbital along the axis of Vzz holds 0.82 electrons, and the two across it 0.76 each on average. These counts move charge from anions to cations, so they compare only between sites with like neighbours, and to about 0.03 electron. In our tests an imbalance of under 0.2 electron followed the gradient poorly.", "At La1, La2, La3, La4 and Ru, a coarser mesh of k-points may change the gradient by up to a quarter, or by 0.04 × 10²¹ V/m² where it is small.", "Where the asymmetry is near 1, Vzz's sign and axis say little.", "The remaining notes are on the crystal's structure and ground state.", "The crystal's relaxation moved far from the starting structure.", "The magnetic order is undecided, since a rougher run with opposed spins, which are slight within the atomic spheres, ended near or below parallel spins and wasn't followed up. DFT often gives a metal weak moments that the real one lacks, so this one's may not be real."]}, "run_times": {"this_property": ["r²SCAN single point with electric field gradients, 2 runs (8 atoms, spin-polarised): 89 s (880 k-points) and 2.4 min (1,820 k-points) on 16 vCPUs (AMD EPYC).", "r²SCAN single point (8 atoms, 432 k-points, spin-polarised): 65 s on 16 vCPUs (AMD EPYC).", "Together these used 80 vCPU-minutes."]}}